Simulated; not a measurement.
{"formula": "SrY2O4", "space_group": "Fd-3m", "property": "point defect", "of": {"defect": "N on O's site"}, "method": {"name": "r²SCAN supercell at one k-point, searched from several starting structures in PBEsol, relaxed in VASP, given its energies by single points in our DFT code, corrected for its size, and set against HSE06's band edges", "program": "VASP 6.6.1 for the supercells' structures, with our DFT code for their energies, our DFT code for the band edges and the permittivity, our DFT code for the search for higher spins, and pydefect 0.10.1 for the correction", "known_error": "Twenty-four acceptors' levels were 0.26 eV from measured ones on average, and mostly too deep; formation energies were 0.5 eV off for Schottky and Frenkel pairs, nearly all in halides, and a like calculation of neutral oxygen vacancies was 0.8 eV off. All those tests but the oxygen vacancies' had VASP's energies for the supercells, and not our DFT code's. For those energies the cells weren't relaxed again in our DFT code, which would usually change the energies only slightly. A capture's relaxation and emission peak are more sensitive to that."}, "notes": ["The remaining notes are on the crystal's structure and ground state.", "The gap in r²SCAN is typically 20 to 30% too narrow, by our tests."], "values": {"host_band_gap_eV": 5.28, "stable_charges": null, "transition_levels": [{"charges": "+3/+2", "above_valence_band_eV": null, "below_conduction_band_eV": null}, {"charges": "+2/+1", "above_valence_band_eV": null, "below_conduction_band_eV": null}, {"charges": "+1/0", "above_valence_band_eV": null, "below_conduction_band_eV": null}, {"charges": "0/-1", "above_valence_band_eV": 2.31, "below_conduction_band_eV": 2.97}], "formation_energy_with_fermi_level_at_valence_band_top_eV": {"+3": null, "+2": -0.16, "+1": null, "0": 2.28, "-1": 4.59}, "formation_energy_with_fermi_level_in_mid_gap_eV": 1.95, "growth_for_these_energies": {"favours_the_defect": "most", "chemical_potentials_from_elements_at_0_K_eV": {"N": -1.03, "O": -4.53}, "in_equilibrium_with": ["the phases into which the crystal would decompose, in its place", "N₂ gas at 1000 K and 1 bar", "solid Y₂O₃ from the Materials Project", "solid YN from the Materials Project"]}, "unpaired_electrons": {"+3": null, "+2": 1, "+1": null, "0": 1, "-1": 0}, "capture_of_a_carrier": {"charge_before": 0, "captures": "electron", "zero_phonon_line_eV": 2.97, "relaxation_energy_eV": null, "mean_phonon_energy_meV": null, "huang_rhys_factor": null, "classical_barrier_to_nonradiative_capture_eV": null, "emission_peak_if_radiative_eV": null, "emission_width_at_300_K_eV": null}}, "structure": {"origin_choice": 2, "cell": {"a": 9.78}, "sites": [["Sr", "8a", 0.125, 0.125, 0.125], ["Y", "16d", 0.5, 0.5, 0.5], ["O", "32e", 0.2669, 0.2669, 0.2669]], "relaxed_in": "r²SCAN", "starting_structure": "a calculated one from the Open Quantum Materials Database"}, "ground_state": {"method": "r²SCAN", "program": "our DFT code", "energy_above_hull_meV_per_atom": 26, "magnetic_order": "none"}, "notes_on_the_results": {"notes": ["Charges from +3 to −1 were calculated, in a supercell of 56 atoms whose images lie 9.8 Å apart. There, at one mean-value k-point, away from Γ, VASP relaxed 21 defect structures with PBEsol, and then, with r²SCAN, the best at each charge that the defect held. A relaxation stops, often at its first step in the second functional, once it is predicted to gain under 4 meV more in the first or 8 meV in the second, and that gain is counted. One that runs out of steps may have up to 50 meV left. The size correction (after Kumagai and Oba) uses a static permittivity of 13.0.", "Aligned by the mean electrostatic potential, HSE06's valence-band top lies 0.72 eV below r²SCAN's, and its conduction-band bottom 0.19 eV above r²SCAN's, whose gap is 4.36 eV with the supercell's settings. Unless it is said below, a deep level stays put while those edges move, so its depth changes by that edge's shift.", "The formation energies and levels are from single points in our DFT code with r²SCAN, at the same k-point, on the structures that VASP relaxed: the perfect cell's and the defect's at charges of +3, +2, +1, 0 and −1. The elements' energies are our DFT code's too, as the chemical potentials are. The structures, the spins, the orbitals that decide which states count and the relaxation that follows a capture are VASP's. So are r²SCAN's own gap and band edges above.", "At a charge of −1, it has 3 Y at 2.24 Å and 1 Sr at 2.41 Å, where O had 3 Y at 2.29 Å and 1 Sr at 2.40 Å. At a charge of 0, with one unpaired electron and 71% of the atoms' spin on one N, it has 3 Y at 2.35 to 2.40 Å and 1 Sr at 2.50 Å, where O had 3 Y at 2.29 Å and 1 Sr at 2.40 Å. At a charge of +1, with two unpaired electrons and 74% of the atoms' spin on one N, it has 3 Y at 2.47 Å, 1 Sr at 2.53 Å and 2 O at 2.94 Å, where O had 3 Y at 2.29 Å, 1 Sr at 2.40 Å and 2 O at 2.99 Å. At a charge of +2, with one unpaired electron and 64% of the atoms' spin on one N, it has 1 O at 1.41 Å and 2 Y at 2.33 Å, where O had 3 Y at 2.29 Å and 1 Sr at 2.40 Å (of which 1 Sr is now 2.69 Å away and 1 Y is now 2.85 Å away), and lies 0.7 Å off the site, and one O atom has moved 1.1 Å towards the defect's site. At a charge of +3, with two unpaired electrons and 56% of the atoms' spin on one N, it has 1 O at 1.30 Å and 2 Y at 2.33 Å, where O had 3 Y at 2.29 Å and 1 Sr at 2.40 Å (of which 1 Sr is now 3.28 Å away and 1 Y is now 3.65 Å away), and lies 1.5 Å off the site.", "These energies put the crystal 16 meV per atom above its competing phases of other formulas, which is within the functional's error, so it is taken as level with them, which narrows the chemical potentials' range or fixes them.", "Where a closed shell's last filled and first empty orbitals lay close in energy and were at least partly localised, our DFT code relaxed it in r²SCAN both without spin and as a triplet. For the charge of +3, where they lay 0.48 eV apart, the triplet was then relaxed in VASP too, and there it lies 0.60 eV lower than the closed shell, and so takes its place. No state with opposed spins and no net moment was sought.", "At a charge of 0 the defect can capture an electron from the conduction-band bottom, which frees 2.97 eV. The energy that the atoms then give to phonons is too sensitive to the small forces that were left on the initial structure, so it isn't given, and nor is what follows from it. Any error in HSE06's gap passes into these energies.", "N₂ and O₂ are taken as no richer than at 1000 K and 1 bar, and all else is at 0 K. With the Fermi level near enough to the valence-band top, or less than 0.69 eV below the conduction-band bottom, its energy is below zero, so it would form until it had pushed the Fermi level back.", "Each charge's spin was chosen at a k-point that splits degenerate levels, and in PBEsol unless another came close there or a triplet was run as above, so a higher one may be the true one. Only the nearest neighbours are listed, so longer bonds may be left out. HSE06 often makes so wide a gap too narrow, by a few tenths of an eV or, in the widest, by over 2 eV, so levels may lie further from one edge or both than is given, and one just inside the true gap may be missed. The edges' error also passes into the formation energies of charged states, and of those with a shallow or localised carrier.", "With two or more holes, this defect may have a lower structure than the search found, since the atoms around it can then bond or move in more ways than were tried. So the values that this is likeliest to change aren't given, and the others are for the structures that were found.", "The remaining notes are on the crystal's structure and ground state.", "The crystal lies 26 meV per atom above another structure of this formula, a measured one (COD 2002282) in space group Pnma."]}, "run_times": {"this_property": ["Our DFT code, r²SCAN single point (14 atoms, 4×4×4 k-mesh): 7 s on 4 vCPUs (AMD EPYC).", "Our DFT code, HSE06 single point with band energies (14 atoms, 3×3×3 k-mesh, bands at 1 k-point): 18 s on 16 vCPUs (AMD EPYC).", "Our DFT code, r²SCAN single point with band energies (14 atoms, 5×5×5 k-mesh, bands at 4 k-points): 9 s on 4 vCPUs (AMD EPYC).", "Our DFT code, r²SCAN DFPT Γ-point phonons, permittivity and Born charges with their ground state (14 atoms, 4×4×4 k-mesh, further k-points of its own for the field's response): 29 s on 16 vCPUs (AMD EPYC).", "pydefect, finite-size charge corrections, 27 runs: 2 to 4 s each on 4 vCPUs, summing to 59 s.", "Our DFT code, r²SCAN relaxation of a supercell's atoms, to compare its spins, 2 runs (56 atoms, 1 k-point): 39 s (2 steps) and 4.7 min (spin-polarised, 6 steps) on 4 vCPUs (Intel Xeon).", "Our DFT code, r²SCAN single point, 6 runs (56 atoms, 1 k-point): from 28 s (spin-polarised, charged cell) to 2.6 min (spin-polarised) on 4 vCPUs (Intel Xeon), summing to 6.0 min.", "Its runs, timed or not, include those on the perfect crystal, and any on an element, but not those behind its hull of competing phases."]}}